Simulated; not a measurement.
{"title": "On Co(0001) with an adatom, one Co atom takes 2 Cl and then 1 PMe₃", "sort": "ligands on a metal's adatom", "process": "A model of a step in thermal atomic layer etching. Materials and reagents are varied systematically, so this pair needn't be a known or workable etch.", "surface": "Co(0001) with an adatom. The reacting atom is the added Co. It starts with 3 Co as neighbours.", "notation": "Each energy is that of its equation's right side less the left, so it's negative where energy is released. What isn't in square brackets is a gas. PMe₃ is trimethylphosphine.", "series": [{"series": "On metals with an adatom, a metal atom takes 2 Cl and then 1 PMe₃", "what_changes": "the surface", "here": "Co(0001) with an adatom"}, {"series": "On Co(0001) with an adatom, one Co atom takes 2 Cl and then 1 of a neutral base", "what_changes": "the ligand", "here": "PMe₃"}, {"series": "On Co(0001) with an adatom, one Co atom takes 2 Cl and then one PMe₃ after another", "what_changes": "their number", "here": 1}], "method": {"slab": "The slab was cut from the crystal at r²SCAN+rVV10's lattice, with 3 atomic layers, of which the lowest is held at the bulk's places. One further atom sits where the crystal would go on. For this record DFT relaxed all but the 25 held atoms of the slab's 76 (Co₇₆), in a periodic cell of 12.32 by 12.32 Å at 60° (1.31 nm²) that is 25 Å high.", "dft": "Plane-wave PAW DFT in our DFT code, with a cutoff of 570 eV (around which the plane waves fade out), a 3×3 mesh of k-points centred on Γ, Gaussian smearing of 0.1 eV and a dipole correction. Each gas is one molecule in a box, at the same cutoff. Structures were converged on r²SCAN+rVV10's own forces, to 0.03 eV/Å unless a doubt says otherwise, by our optimiser, in which a learned potential only chooses the next point. Each energy is then a single point with a search for lower electronic states, magnetic ones included. That search keeps the metal's magnetic order.", "search": "Each changed surface was searched with the potential PET-MAD-S 1.6, learned from r²SCAN without spin, with D3(BJ) added, in 144 relaxations from random starts, short hot dynamics and ligands placed anew. The lowest forms were then annealed and ranked again by a second learned potential, for further starts. Only forms in which every ligand is whole and bonded to the reacting atom, and no other metal atom has moved by over 1.6 Å, were counted. Each ligand also had to be no more than 0.3 Å further from the adatom than from the terrace. Molecules' shapes and spins were searched with the learned potential OrbMol-v2. DFT relaxed the lowest one or few of each, and its own lowest is given. A lower form may exist.", "crystal": "The bulk crystal is Co in the space group P6_3/mmc, relaxed in r²SCAN+rVV10, with a 22×22×12 mesh of k-points."}, "known_errors": ["This sort of step hasn't been checked against measurements on surfaces.", "A search with twice the effort and another seed led DFT to a form of one of the changed surfaces over 0.1 eV lower in 11 of 46 repeated cases (by up to 1.33 eV). Those repeats were made without any deeper search. On halides, slabs with 1.5 to 2.1 times the atoms changed 12 cases' energies by 0.076 eV on average (2.1% of their mean size), and by at most 0.22. VASP, on the same structures and where it found the same total moments, changed 26 cases' energies by 0.035 eV on average (1.3% of their mean size), and by at most 0.18. A finer k-mesh changed 24 cases' energies by 0.007 eV on average (0.2% of their mean size), and by at most 0.08.", "Molecules and crystals passed our check of the changes between like cases, against measured or tabulated enthalpies, which include the vibrations that these energies lack. r²SCAN+rVV10's mean errors, with their shares of the enthalpies' mean size, were 0.17 eV (5%) for 19 sublimations of halides, 0.10 eV (9%) for 13 gaseous dimers and adducts, 0.31 eV (33%) for 9 gas reactions that each exchange two to four F for Cl (half of it from InF₃ alone) and 0.33 eV (35%) for 4 reactions that form gaseous acetylacetonates. In the first two groups its values mostly lie above the enthalpies. On r²SCAN+rVV10's structures the four shares were 4, 8, 50 and 52% in HSE06-D3(BJ); 11, 10, 39 and 46% in rev-vdW-DF2; 43, 42, 41 and 53% in RPBE; 4, 5, 35 and 24% in ωB97M-V.", "Energies are electronic ones, extrapolated to no smearing, with no zero-point, thermal or entropy terms and no spin–orbit coupling. They hold for this slab and coverage, and the slab's size wasn't varied for this case.", "These are differences between minima. No barrier was calculated, nor any decomposition of the ligands, and each gas is the one written molecule, though some would condense or form larger ones."], "values": [{"quantity": "energy to take up the last ligand", "definition": "[the surface with 2 Cl on its Co atom] + PMe₃ → [the surface with 2 Cl and 1 PMe₃ on its Co atom]", "eV": {"r²SCAN+rVV10": -2.05, "rev-vdW-DF2": -1.69, "RPBE": -0.91}}, {"quantity": "energy for the atom to leave with its ligands", "definition": "[the surface with 2 Cl and 1 PMe₃ on its Co atom] → [the surface without its Co atom] + CoCl₂(PMe₃)", "eV": {"r²SCAN+rVV10": 3.85, "rev-vdW-DF2": 3.39, "RPBE": 1.56}, "agreement": "The 2 methods with dispersion agree on the sign, and span 0.46 eV, or 12% of r²SCAN+rVV10's value. RPBE, without dispersion, has the same sign as r²SCAN+rVV10."}, {"quantity": "energy of the whole removal from this site", "definition": "[the starting surface] + 2 HCl + PMe₃ → [the surface without its Co atom] + CoCl₂(PMe₃) + H₂", "eV": {"r²SCAN+rVV10": -1.5, "rev-vdW-DF2": -1.04, "RPBE": -1.08}, "agreement": "The 2 methods with dispersion agree on the sign, and span 0.46 eV, or 31% of r²SCAN+rVV10's value. RPBE, without dispersion, has the same sign as r²SCAN+rVV10."}, {"quantity": "energy of the whole removal from the bulk crystal", "definition": "[one Co atom's share of the bulk crystal] + 2 HCl + PMe₃ → CoCl₂(PMe₃) + H₂", "eV": {"r²SCAN+rVV10": -0.65, "rev-vdW-DF2": 0.03, "RPBE": -0.23}, "agreement": "The 2 methods with dispersion lie on both sides of zero, and span 0.68 eV, or 105% of r²SCAN+rVV10's value. RPBE, without dispersion, has the same sign as r²SCAN+rVV10."}], "notes": ["In the search for the surface with 2 Cl and 1 PMe₃ on its Co atom, the learned potential met a form 2.47 eV below its own lowest, in which a ligand broke up or bonded to another atom than a metal's, and which DFT didn't calculate. That form was passed over, so the state may be metastable.", "For CoCl₂(PMe₃), a form whose total moment is 2 μB smaller lies only 0.08 eV higher in r²SCAN+rVV10. The other methods didn't calculate it."], "states": {"about": "All of these are r²SCAN+rVV10's, unless a key names another method. An atom's number is its place in the cell, and a bonded neighbour is any atom within about 1.3 times the sum of the covalent radii. Atoms' moments are Hirshfeld's. Where a molecule has no bound empty level, its LUMO is a state of its box. A d band's centre is taken from 10 eV below the Fermi level to 5 eV above. The dipole is the whole cell's, and is positive where its positive end is on top. Numbers differ from state to state. Positions are those of the reacting atom, its ligands and their bonded neighbours, or of the atoms around a vacancy, with the vacuum along +z.", "each": [{"state": "the starting surface", "formula": "Co₇₆", "bonded_neighbours_Å": {"Co76": "Co69 2.24, Co68 2.25, Co64 2.25"}, "bonds_that_tie_it_to_the_surface_Å": {"Co76": [2.24, 2.25, 2.25]}, "bader_charges_e": {"Co76": 0.11}, "moments_muB": {"cell": 134.24, "Co76": 2.3}, "work_function_eV": 4.73, "d_band_centres_from_the_fermi_level_eV": {"Co76": -2.08}, "cell's_moment_by_method_muB": {"r²SCAN+rVV10": 134.2, "rev-vdW-DF2": 128.9, "RPBE": 128.9}, "dipole_e_Å": 0.25, "positions_Å": "Co64 9.86 4.18 9.93; Co68 8.59 6.41 9.95; Co69 11.16 6.42 9.93; Co76 9.89 5.67 11.62"}, {"state": "the surface with 2 Cl on its Co atom", "formula": "Co₇₆Cl₂", "other_starts_relaxed_by_dft_lie_higher_by_eV": [0.02, 0.03, 0.04, 0.08], "bonded_neighbours_Å": {"Co76": "Cl78 2.27, Cl77 2.28, Co64 2.28, Co69 2.35, Co65 2.63, Co68 2.63"}, "bonds_that_tie_it_to_the_surface_Å": {"Co76": [2.28, 2.35, 2.63, 2.63]}, "ligands'_bonds_to_metal_atoms_Å": ["Cl: Cl77–Co65 2.36, Cl77–Co70 2.52, Cl77–Co76 2.28", "Cl: Cl78–Co63 2.52, Cl78–Co68 2.40, Cl78–Co76 2.27"], "rise_from_its_starting_place_Å": 0.08, "bader_charges_e": {"Co76": 0.52, "Cl77": -0.58, "Cl78": -0.58, "sum over the ligands": -1.16}, "moments_muB": {"cell": 132.45, "Co76": 2.02, "Cl77": 0.07, "Cl78": 0.07}, "work_function_eV": 4.82, "d_band_centres_from_the_fermi_level_eV": {"Co76": -1.93}, "dipole_e_Å": 0.16}, {"state": "the surface with 2 Cl and 1 PMe₃ on its Co atom", "formula": "Co₇₆PC₃H₉Cl₂", "other_starts_relaxed_by_dft_lie_higher_by_eV": [0.34, 0.41], "bonded_neighbours_Å": {"Co76": "P79 2.24, Co69 2.27, Co68 2.37, Co64 2.47, Cl78 2.46, Cl77 2.58"}, "bonds_that_tie_it_to_the_surface_Å": {"Co76": [2.27, 2.37, 2.47]}, "ligands'_bonds_to_metal_atoms_Å": ["Cl: Cl77–Co63 2.40, Cl77–Co67 2.46, Cl77–Co68 2.42, Cl77–Co76 2.58", "Cl: Cl78–Co60 2.48, Cl78–Co64 2.44, Cl78–Co65 2.46, Cl78–Co76 2.46", "PMe₃: P79–Co76 2.24"], "rise_from_its_starting_place_Å": 0.13, "bader_charges_e": {"Co76": 0.43, "Cl77": -0.6, "Cl78": -0.61, "P79": 1.74, "sum over the ligands": -1.02}, "moments_muB": {"cell": 132.92, "Co76": 1.92, "Cl77": 0.09, "Cl78": 0.09, "P79": -0.01}, "work_function_eV": 3.85, "d_band_centres_from_the_fermi_level_eV": {"Co76": -1.63}, "cell's_moment_by_method_muB": {"r²SCAN+rVV10": 132.9, "rev-vdW-DF2": 128.7, "RPBE": 129.1}, "dipole_e_Å": 0.88, "positions_Å": "Co60 11.10 2.10 9.99; Co63 7.37 4.23 9.98; Co64 9.85 4.24 9.91; Co65 12.35 4.30 10.02; Co67 6.12 6.43 10.03; Co68 8.62 6.44 9.95; Co69 11.15 6.50 9.87; Co76 10.04 5.87 11.75; Cl77 7.48 5.64 11.92; Cl78 11.00 3.61 11.96; P79 10.67 6.94 13.62; C80 12.47 7.13 13.81; C81 10.04 8.64 13.78; C82 10.15 6.15 15.19; H83 12.85 7.71 12.97; H84 12.94 6.14 13.78; H85 12.71 7.63 14.75; H86 10.36 9.09 14.72; H87 8.95 8.63 13.73; H88 10.42 9.23 12.95; H89 10.50 6.73 16.05; H90 10.57 5.15 15.24; H91 9.07 6.08 15.22"}, {"state": "PMe₃", "formula": "PC₃H₉", "bader_charges_e": {"P1": 1.6}}, {"state": "the surface without its Co atom", "formula": "Co₇₅", "moments_muB": {"cell": 129.37}, "work_function_eV": 5.03, "dipole_e_Å": -0.01}, {"state": "CoCl₂(PMe₃)", "formula": "CoPC₃H₉Cl₂", "other_starts_relaxed_by_dft_lie_higher_by_eV": [0.08], "bonded_neighbours_Å": {"Co1": "Cl2 2.12, Cl3 2.14, P4 2.30"}, "bader_charges_e": {"Co1": 0.97, "Cl2": -0.62, "Cl3": -0.63, "P4": 1.78}, "moments_muB": {"molecule": 3.0, "Co1": 2.5, "Cl2": 0.19, "Cl3": 0.18}, "homo_lumo_gap_eV": {"r²SCAN+rVV10": 1.76}, "positions_Å": "Co1 8.62 6.76 10.42; Cl2 10.28 5.73 11.26; Cl3 6.50 7.06 10.51; P4 9.20 8.19 8.70; C5 8.33 7.80 7.15; C6 8.73 9.91 9.04; C7 10.95 8.25 8.26; H8 7.26 7.80 7.34; H9 8.57 8.53 6.38; H10 8.62 6.80 6.81; H11 9.28 10.28 9.91; H12 7.67 9.95 9.27; H13 8.95 10.55 8.18; H14 11.13 8.95 7.44; H15 11.53 8.55 9.13; H16 11.29 7.26 7.96"}, {"state": "HCl", "formula": "HCl", "bonded_neighbours_Å": {"H1": "Cl2 1.28"}, "bader_charges_e": {"H1": 0.29, "Cl2": -0.29}}, {"state": "H₂", "formula": "H₂", "bonded_neighbours_Å": {"H1": "H2 0.74"}, "bader_charges_e": {"H1": 0.0, "H2": 0.0}}]}, "run_times": ["r²SCAN+rVV10 relaxation in our DFT code, with the learned potential PET-OMat choosing the steps, 10 runs (75 to 91 atoms): 957 to 6,984 s each on 32 vCPUs (AMD EPYC, Intel Xeon).", "r²SCAN+rVV10 single point in our DFT code, with a search for lower electronic states, 10 runs (75 to 91 atoms): 487 to 2,042 s each on 32 vCPUs (AMD EPYC, AMD EPYC 9755, Intel Xeon).", "rev-vdW-DF2 single point in our DFT code, with a search for lower electronic states, 4 runs (75 to 91 atoms): 205 to 684 s each on 32 vCPUs (AMD EPYC, Intel Xeon).", "RPBE single point in our DFT code, with a search for lower electronic states, 4 runs (75 to 91 atoms): 283 to 597 s each on 32 vCPUs (AMD EPYC 9755, Intel Xeon).", "search for low forms with the learned potential PET-MAD and D3(BJ), 4 runs (75 to 91 atoms): 700 to 1,083 s each on 16 vCPUs (AMD EPYC, Intel Xeon).", "anneals by molecular dynamics, and relaxations with a learned potential, and not DFT, 3 runs (75 to 91 atoms): 44 to 81 s each on one shared H100.", "search for a molecule's low forms with the learned potential OrbMol-v2, 4 runs (2 to 16 atoms): 9 to 62 s each on 8 vCPUs (AMD EPYC).", "r²SCAN+rVV10 relaxation of a molecule in our DFT code, with the learned potential OrbMol-v2 choosing the steps, 5 runs (2 to 16 atoms): 10 to 570 s each on 16 vCPUs (AMD EPYC, Intel Xeon).", "r²SCAN+rVV10 single point of a molecule in our DFT code, with a search for lower electronic states, 3 runs (2 to 13 atoms): 37 to 38 s each on 8 vCPUs (AMD EPYC).", "rev-vdW-DF2 single point of a molecule in our DFT code, with a search for lower electronic states, 3 runs (2 to 13 atoms): 16 to 22 s each on 8 vCPUs (AMD EPYC).", "RPBE single point of a molecule in our DFT code, with a search for lower electronic states, 3 runs (2 to 13 atoms): 8 to 13 s each on 8 vCPUs (AMD EPYC).", "r²SCAN+rVV10 single point of a molecule in our DFT code, with a search for lower electronic states, 2 runs (16 atoms): 144 to 240 s each on 16 vCPUs (AMD EPYC).", "rev-vdW-DF2 single point of a molecule in our DFT code, with a search for lower electronic states (16 atoms): 92 s on 16 vCPUs (AMD EPYC).", "RPBE single point of a molecule in our DFT code, with a search for lower electronic states (16 atoms): 57 s on 16 vCPUs (AMD EPYC).", "r²SCAN+rVV10 single point of the bulk crystal in our DFT code, with a search for lower electronic states (2 atoms): 6 s on 16 vCPUs (AMD EPYC).", "rev-vdW-DF2 single point of the bulk crystal in our DFT code, with a search for lower electronic states (2 atoms): 6 s on 16 vCPUs (AMD EPYC).", "RPBE single point of the bulk crystal in our DFT code, with a search for lower electronic states (2 atoms): 4 s on 16 vCPUs (AMD EPYC)."]}